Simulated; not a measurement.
{"formula": "BaHgS2", "space_group": "Pmc2_1", "property": "electric field gradients and quadrupole couplings", "method": {"name": "r²SCAN+rVV10", "program": "dft", "known_error": "These runs use's own PAW data, which differ from the ground state's."}, "notes": ["The gradients are for atoms at rest. Vzz is the tensor's principal value of largest size. A coupling is the size of eQVzz/h, for the isotope's tabulated quadrupole moment Q (Stone, IAEA, INDC(NDS)-0833, 2021). A site's number counts its element's sites in the structure's order.", "Spin–orbit coupling is left out, which can move the gradients at and beside Hg. In our tests it moved some heavy elements' by next to nothing, and Bi's in Bi₂Se₃ by over half.", "The remaining notes are on the crystal's structure and ground state.", "The gap in r²SCAN+rVV10 is typically 20 to 30% too narrow, by our tests."], "values": {"sites": {"Ba1": {"Vzz_1e21_V_per_m2": -3.8, "asymmetry": 0.33, "isotope": "137Ba", "quadrupole_coupling_size_MHz": 21.7, "highest_NQR_line_MHz": 11.0}, "Ba2": {"Vzz_1e21_V_per_m2": 1.33, "asymmetry": 0.77, "isotope": "137Ba", "quadrupole_coupling_size_MHz": 7.6, "highest_NQR_line_MHz": 4.16}, "Hg1": {"Vzz_1e21_V_per_m2": 45.2, "asymmetry": 0.25, "Vzz_axis": "at 87° to its shortest bond (to S)", "isotope": "201Hg", "quadrupole_coupling_size_MHz": 423, "highest_NQR_line_MHz": 214}, "Hg2": {"Vzz_1e21_V_per_m2": -68.7, "asymmetry": 0.1, "Vzz_axis": "towards a neighbouring S", "isotope": "201Hg", "quadrupole_coupling_size_MHz": 643, "highest_NQR_line_MHz": 322}, "S1": {"Vzz_1e21_V_per_m2": -11.1, "asymmetry": 0.79, "isotope": "33S", "quadrupole_coupling_size_MHz": 18.7, "highest_NQR_line_MHz": 10.3}, "S2": {"Vzz_1e21_V_per_m2": 14.5, "asymmetry": 0.01, "isotope": "33S", "quadrupole_coupling_size_MHz": 24.4, "highest_NQR_line_MHz": 12.2}, "S3": {"Vzz_1e21_V_per_m2": 15.5, "asymmetry": 0.01, "isotope": "33S", "quadrupole_coupling_size_MHz": 26.0, "highest_NQR_line_MHz": 13.0}, "S4": {"Vzz_1e21_V_per_m2": 14.6, "asymmetry": 0.04, "isotope": "33S", "quadrupole_coupling_size_MHz": 24.4, "highest_NQR_line_MHz": 12.2}}}, "structure": {"cell": {"a": 4.218, "b": 14.363, "c": 7.337}, "sites": [["Ba", "2a", 0, 0.1015, 0], ["Ba", "2a", 0, 0.3911, 0.3221], ["Hg", "2b", 0.5, 0.142, 0.5035], ["Hg", "2b", 0.5, 0.3523, 0.8395], ["S", "2a", 0, 0.2234, 0.6155], ["S", "2b", 0.5, 0.0159, 0.2745], ["S", "2b", 0.5, 0.262, 0.1067], ["S", "2b", 0.5, 0.4688, 0.6142]], "relaxed_in": "r²SCAN+rVV10", "starting_structure": "a measured one from the Crystallography Open Database"}, "ground_state": {"method": "r²SCAN+rVV10", "program": "dft", "energy_above_hull_meV_per_atom": 0, "magnetic_order": "none"}, "notes_on_the_results": {"notes": ["We haven't compared a gradient at Hg1 and Hg2 with measurement, so the known error doesn't cover it."]}, "run_times": {"this_property": ["r²SCAN+rVV10 single point with electric field gradients (16 atoms, 84 k-points): 22 s on 4 vCPUs (Intel Xeon)."]}}